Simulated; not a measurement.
{"formula": "FeIn2TeO8", "space_group": "Cmmm", "property": "electric field gradients and quadrupole couplings", "method": {"name": "r²SCAN+U (U = 2.5 eV on Fe)", "program": "dft", "known_error": "In our tests on 74 crystals, none a known magnet or with a U, 83 quadrupole couplings lay typically 10% from the measured ones, but small ones can be far off, and in four salts with nearly degenerate d orbitals Fe's Mössbauer splittings were mostly 1.6 to 3 times too large."}, "notes": ["The gradients are for atoms at rest. Vzz is the tensor's principal value of largest size. A coupling is the size of eQVzz/h, for the isotope's tabulated quadrupole moment Q (Stone, IAEA, INDC(NDS)-0833, 2021). A site's number counts its element's sites in the structure's order.", "Spin–orbit coupling is left out, which can move the gradients at and beside In and Te. In our tests it moved some heavy elements' by next to nothing, and Bi's in Bi₂Se₃ by over half.", "The gradients are those of the magnetic state, whose order, uneven filling of the orbitals or slight distortion can give a site a gradient or an asymmetry that the structure's symmetry forbids. Where it makes a site's atoms differ, the largest is given. An NQR line leaves out the hyperfine field of that order, which would split it.", "The remaining notes are on the crystal's structure and ground state.", "r²SCAN+U can choose the wrong magnetic order, or give one to a crystal that really has none."], "caution": "Some of these results are doubtful; see the notes after them.", "values": {"sites": {"Fe": {"Vzz_1e21_V_per_m2": -5.67, "asymmetry": 0.54}, "In": {"Vzz_1e21_V_per_m2": 4.82, "asymmetry": 0.21, "Vzz_axis": "along b (towards a neighbouring O)", "isotope": "115In", "quadrupole_coupling_size_MHz": 89.9, "highest_NQR_line_MHz": 14.9}, "Te": {"Vzz_1e21_V_per_m2": 3.59, "asymmetry": 0.6}, "O1": {"Vzz_1e21_V_per_m2": 11.7, "asymmetry": 0.59, "isotope": "17O", "quadrupole_coupling_size_MHz": 7.27, "highest_NQR_line_MHz": 2.06}, "O2": {"Vzz_1e21_V_per_m2": 12.0, "asymmetry": 0.7, "isotope": "17O", "quadrupole_coupling_size_MHz": 7.44, "highest_NQR_line_MHz": 2.07}, "O3": {"Vzz_1e21_V_per_m2": -12.4, "asymmetry": 0.84, "isotope": "17O", "quadrupole_coupling_size_MHz": 7.7, "highest_NQR_line_MHz": 2.09}}}, "structure": {"cell": {"a": 6.522, "b": 6.863, "c": 6.331}, "sites": [["Fe", "2a", 0, 0, 0], ["In", "4l", 0, 0.5, 0.2462], ["Te", "2d", 0, 0, 0.5], ["O", "4g", 0.2806, 0, 0], ["O", "4h", 0.2909, 0, 0.5], ["O", "8n", 0, 0.1815, 0.2627]], "relaxed_in": "r²SCAN+U (U = 2.5 eV on Fe)", "starting_structure": "a calculated one from the Alexandria database"}, "ground_state": {"method": "r²SCAN+U", "program": "dft", "energy_above_hull_meV_per_atom": 124, "magnetic_order": "antiferromagnetic"}, "notes_on_the_results": {"notes": ["By Löwdin's projections, In's p orbital along the axis of Vzz holds 0.40 electrons, and the two across it 0.38 each on average. These counts move charge from anions to cations, so they compare only between sites with like neighbours, and to about 0.03 electron. In our tests an imbalance of under 0.2 electron followed the gradient poorly.", "At Fe, Te, O1, O2 and O3, a coarser mesh of k-points may change the gradient by up to a quarter, or by 0.04 × 10²¹ V/m² where it is small.", "Where the asymmetry is near 1, Vzz's sign and axis say little.", "The remaining notes are on the crystal's structure and ground state.", "The electrons with a U may settle in several states, and this is the lowest that a search found in this cell.", "The ground state's Fermi level lies about 1.1 eV below a gap of about 0.9 eV, with 2 holes between them for every 24 atoms.", "The crystal comes out as a metal with its U, which suits insulators: a U favours moments, and an order of charges or orbitals that would open a gap can be missed."]}, "run_times": {"this_property": ["r²SCAN+U single point with electric field gradients, 2 runs (24 atoms, spin-polarised): 27 s (324 k-points) and 51 s (726 k-points) on 16 vCPUs (AMD EPYC).", "r²SCAN+U single point (24 atoms, 384 k-points, spin-polarised): 44 s on 16 vCPUs (AMD EPYC).", "Together these used 33 vCPU-minutes."]}}